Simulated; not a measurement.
{"formula": "Na4Bi2O5", "space_group": "P-1", "property": "Bader charges", "method": {"name": "r²SCAN, with Bader's analysis of the density", "program": "our DFT code", "known_error": "In our tests on over 100 crystals, our DFT code's and VASP's mean charges of an element differed by 0.01 e in the median, and by about 0.3 e at most, in perchlorates, where our DFT code's match a calculation with all the electrons."}, "notes": ["Sites are numbered by element in the order of the structure's list, and are given only where an element's atoms differ by 0.05 e or more.", "A Bader charge is not an oxidation state: in a salt it's usually smaller, and in an alloy it also counts how the atoms share the space.", "Our own script averages the atoms' charges, and gives any maximum of the density on a bond between two like atoms of a non-metal or metalloid to those atoms.", "The values leave out spin–orbit coupling."], "structure": {"cell": {"a": 5.121, "b": 8.729, "c": 8.892, "alpha": 103.06, "beta": 106.33, "gamma": 107.01}, "sites": [["Na", "2i", 0.0907, 0.0043, 0.1752], ["Na", "2i", 0.105, 0.7, 0.5379], ["Na", "2i", 0.1243, 0.3804, 0.8719], ["Na", "2i", 0.3788, 0.7962, 0.9516], ["Bi", "2i", 0.3577, 0.4361, 0.2662], ["Bi", "2i", 0.387, 0.1246, 0.6294], ["O", "2i", 0.1424, 0.2248, 0.0587], ["O", "2i", 0.2067, 0.8742, 0.379], ["O", "2i", 0.2189, 0.5465, 0.7059], ["O", "2i", 0.3551, 0.9756, 0.7742], ["O", "2i", 0.3675, 0.6202, 0.1458]], "relaxed_in": "r²SCAN", "starting_structure": "a calculated one from the Materials Project"}, "values": {"mean_charges_e": {"Na": 0.87, "Bi": 1.6, "O": -1.33}, "charges_of_unlike_sites_e": {"Bi1": 1.55, "Bi2": 1.65, "O1": -1.35, "O2": -1.33, "O3": -1.36, "O4": -1.33, "O5": -1.3}, "mean_basin_volumes_Å3": {"Na": 8.7, "Bi": 24.2, "O": 17.8}}, "ground_state": {"method": "r²SCAN", "program": "our DFT code", "energy_above_hull_meV_per_atom": 12, "magnetic_order": "none"}, "notes_on_the_results": {"notes": ["The remaining notes are on the crystal's structure and ground state.", "Without spin–orbit coupling, a wide gap in r²SCAN of an oxide of Bi is typically within about 10% of the measured edge of absorption."]}, "run_times": {"this_property": ["Our DFT code, r²SCAN single point with Bader charges (22 atoms, 120 k-points): 24 s on 16 vCPUs (Intel Xeon)."]}}